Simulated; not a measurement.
{"material": "amorphous SiO₂/largely crystalline HfO₂ with an oxide layer of 75% Ti and 25% Li", "family": "dipole layers between amorphous silica and largely crystalline hafnia", "design": {"dopant": "Li", "codopant": "Ti", "share": 75}, "added_cations_1e14_per_cm2": {"Li": 1.81, "Ti": 5.44}, "method": "Learned potentials made this structure. NEP89 quenched the two films, and PET-MAD relaxed them, and then, with every mass set to 25 u, melted the middle of the stack at 5000 K, held it at 3200 K for 4.5 ps, cooled it to 1400 K in 9 ps and then to 100 K, and relaxed it. r²SCAN at 500 eV (PAW, Γ point, dipole correction) then relaxed it for up to 12 steps, towards 0.12 eV/Å. Atoms tagged 0 stayed where the potentials put them, and those tagged 2 moved as one body. The undoped stacks' and crystalline oxides' values were calculated beforehand in the DFT code, with the same PAW files. A threshold shift is the vacuum step of a blank, which is the same stack with a layer of HfO₂, less this stack's.", "check_against_measurements": "This method missed its check: for six elements, differences between mean shifts were 0.32 V off, where 0.25 was allowed and predicting no change gives 0.44. That supports a large change's direction, and not its size. The other quantities are unchecked. No measured shift was compared for Li. Measured with Ti alone, in other stacks: about +0.25 V for 1 nm of its oxide (Maeng et al., Applied Physics Letters 96, 082905, 2010).", "limits": "There is no silicon channel, gate metal or fixed charge, and the layer was put at the interface by hand. The potentials have no explicit long-range electrostatics. PET-MAD's energies favour large dipoles more than r²SCAN's do, so it probably exaggerates differences between layers. The slab's free faces can set its gap. The melt's height is fixed by an assumed volume for each oxide, which the added thickness mostly repeats.", "note": "This is one small glass. Its step scatters from glass to glass by 0.6 to 1.2 V, depending on the layer, so only the mean of many is a prediction. A state's shares are as the DFT code divides it among the atoms, and another division would give other shares.", "zero_of_the_shifts": "The blank only adds HfO₂ to HfO₂, which should shift nothing, yet its vacuum step lies 0.26 ± 0.05 V from that of the stack with no layer, for an unknown cause. So the zero of these shifts is unsure by about that much, and those from the blank were mostly more negative than the measured ones.", "threshold_shift_of_all_cells_V": {"mean": -0.454, "standard_error": 0.077, "cells": 128, "mean_from_the_stack_with_no_layer": -0.189}, "r2SCAN": {"vacuum_step_hafnia_less_silica_eV": -1.3, "slab_gap_eV": 3.484, "highest_filled_state_shares": {"O": 0.95, "Si": 0.0, "Hf": 0.05, "Li": 0.0, "Ti": 0.0}, "lowest_empty_state_shares": {"O": 0.21, "Si": 0.0, "Hf": 0.02, "Li": 0.0, "Ti": 0.77}, "threshold_shift_V": -0.259, "largest_force_left_eV_per_angstrom": 0.088, "dopants": {"Li": {"effective_coordination_number": 3.58, "oxygen_bond_angstrom": 1.994, "share_of_its_oxygens_on_Si": 0.25, "share_of_its_oxygens_on_Hf": 0.88}, "Ti": {"effective_coordination_number": 4.15, "oxygen_bond_angstrom": 1.846, "share_of_its_oxygens_on_Si": 0.38, "share_of_its_oxygens_on_Hf": 0.48}}, "Si_O_Si_bridges": 43, "oxygens_on_one_Si": 10, "O_O_bonds": 0}, "structure_from_the_learned_potentials": {"cell_angstrom": [10.5, 10.5, 29.0], "elements": "O O Si O O O O Si Si O O Si O O O Si O O Si Si Si O O Si O O O Si O O Si Si O O O O O Si Si O O O Si Si O O Si O O Si O O O O O O O O O Si O Si Si O O O O Si Si O O Si O Hf O Hf O Hf Hf O O Hf Hf O O O O Hf O O O O O O O Hf O Hf O Hf O Hf O O Hf O O Hf O O O Hf O Hf O O O O O Hf O O O Hf O O O O Hf Hf O Hf Hf Hf O O O Hf O O O O O Hf O Li O O O O O O O Ti Ti O O O Ti O Ti Ti Li O Ti", "tags": "011101000101001110010010000011001100010010101110111010100001101011110111112211121121222211222112111112122111222222221111121112121221121222211222111111111111111111111", "positions_angstrom": [[2.293, 9.936, 7.403], [7.883, 0.445, 9.996], [3.718, 6.905, 11.292], [5.064, 6.234, 10.746], [10.026, 10.475, 7.608], [10.438, 6.243, 12.658], [7.614, 9.796, 6.299], [3.198, 8.731, 6.809], [0.568, 2.601, 8.876], [4.286, 1.849, 12.848], [9.346, 1.275, 5.511], [4.205, 0.414, 12.102], [1.461, 1.271, 8.884], [9.196, 4.045, 5.643], [5.827, 3.991, 12.527], [6.471, 6.339, 9.992], [9.372, 8.332, 11.394], [6.15, 9.936, 8.455], [1.002, 10.329, 8.302], [7.287, 4.048, 11.832], [3.392, 6.002, 7.685], [3.493, 7.612, 7.961], [8.42, 4.23, 13.014], [0.441, 7.893, 6.008], [5.853, 1.203, 6.493], [0.282, 7.858, 7.65], [1.754, 5.787, 7.751], [6.083, 5.442, 6.95], [7.044, 7.804, 10.428], [5.312, 0.334, 10.9], [0.398, 6.431, 8.46], [9.341, 2.633, 6.432], [7.398, 5.172, 10.66], [3.717, 3.455, 10.971], [2.081, 8.043, 5.736], [0.166, 2.857, 7.334], [4.703, 9.292, 6.327], [2.905, 4.421, 9.978], [6.062, 10.117, 6.838], [10.09, 9.16, 5.427], [3.407, 4.32, 13.504], [6.029, 2.026, 8.954], [3.559, 5.093, 14.952], [9.2, 10.286, 6.203], [1.09, 9.424, 9.663], [1.487, 3.77, 9.534], [2.155, 9.262, 10.865], [9.614, 5.577, 7.865], [2.719, 0.159, 11.442], [4.302, 3.425, 12.486], [9.732, 2.458, 9.749], [6.267, 6.156, 8.393], [2.7, 6.466, 15.248], [4.55, 5.86, 6.484], [3.455, 8.332, 10.552], [10.116, 6.56, 5.496], [7.469, 5.895, 6.177], [5.995, 3.833, 6.954], [8.076, 2.392, 7.412], [6.296, 0.551, 9.635], [7.654, 7.036, 12.907], [9.087, 5.544, 6.288], [8.74, 1.633, 10.691], [3.85, 4.76, 8.654], [1.353, 8.306, 11.94], [2.609, 5.799, 10.815], [8.404, 5.146, 17.774], [0.124, 7.329, 11.475], [6.465, 2.39, 7.436], [7.568, 2.613, 11.199], [0.282, 6.618, 10.026], [7.813, 8.236, 11.791], [5.308, 4.879, 17.64], [8.778, 10.468, 18.414], [4.622, 0.433, 21.563], [8.114, 1.695, 23.142], [2.869, 9.595, 20.036], [1.234, 5.346, 19.217], [2.664, 2.417, 17.02], [6.36, 2.846, 23.571], [2.77, 1.393, 18.846], [6.28, 8.493, 18.028], [9.861, 4.281, 22.04], [1.693, 1.342, 15.775], [4.622, 5.683, 21.558], [9.868, 0.405, 23.516], [1.111, 0.439, 21.559], [4.616, 6.943, 23.14], [9.791, 7.053, 15.058], [10.5, 0.967, 17.863], [9.87, 8.096, 23.569], [8.118, 8.411, 21.756], [4.619, 8.41, 21.751], [6.29, 9.691, 19.81], [3.117, 4.047, 16.083], [4.615, 1.695, 23.142], [8.246, 1.99, 18.5], [4.595, 5.438, 19.37], [3.015, 6.536, 18.493], [0.655, 10.201, 15.978], [7.991, 5.196, 15.16], [1.112, 1.696, 23.141], [5.97, 6.945, 19.361], [1.111, 3.163, 21.75], [1.114, 6.946, 23.136], [5.153, 5.463, 15.049], [4.508, 1.558, 16.645], [9.56, 3.378, 17.887], [6.371, 0.405, 23.514], [4.614, 3.157, 21.748], [2.864, 5.653, 23.502], [9.867, 9.533, 22.043], [8.11, 5.689, 21.559], [2.863, 4.276, 22.037], [8.112, 3.162, 21.752], [1.106, 5.686, 21.556], [5.611, 1.84, 18.956], [8.262, 7.844, 18.777], [4.372, 9.127, 18.066], [9.207, 7.194, 16.965], [0.35, 6.599, 17.919], [2.865, 8.093, 23.568], [2.924, 4.405, 19.936], [4.513, 0.195, 19.454], [9.815, 4.604, 19.82], [6.365, 5.654, 23.515], [1.631, 9.35, 17.692], [6.365, 8.095, 23.573], [2.945, 7.958, 17.026], [6.37, 9.529, 22.045], [8.123, 0.438, 21.561], [1.283, 0.066, 19.335], [7.817, 5.965, 19.542], [6.363, 4.28, 22.042], [2.026, 8.873, 15.166], [9.862, 2.847, 23.569], [2.865, 0.404, 23.51], [8.116, 6.943, 23.144], [2.864, 2.845, 23.567], [6.932, 10.41, 17.326], [9.945, 9.822, 19.893], [1.117, 8.413, 21.746], [9.861, 5.655, 23.512], [2.868, 9.529, 22.042], [6.822, 3.204, 16.2], [1.063, 7.073, 14.315], [4.554, 8.248, 15.757], [9.478, 9.234, 16.937], [7.456, 9.592, 12.576], [3.794, 7.124, 12.885], [7.81, 1.626, 14.143], [7.005, 7.126, 16.653], [9.577, 3.09, 15.918], [8.679, 0.267, 13.325], [8.149, 3.266, 14.867], [6.458, 4.45, 19.966], [9.943, 10.176, 14.41], [9.563, 1.029, 11.937], [6.153, 1.705, 17.234], [4.325, 9.802, 13.283], [8.887, 6.079, 13.751], [6.418, 5.32, 16.292], [7.121, 2.512, 19.9], [1.07, 3.696, 18.023], [3.665, 8.395, 14.231]]}, "structure_after_r2SCAN": {"cell_angstrom": [10.5, 10.5, 29.0], "elements": "O O Si O O O O Si Si O O Si O O O Si O O Si Si Si O O Si O O O Si O O Si Si O O O O O Si Si O O O Si Si O O Si O O Si O O O O O O O O O Si O Si Si O O O O Si Si O O Si O Hf O Hf O Hf Hf O O Hf Hf O O O O Hf O O O O O O O Hf O Hf O Hf O Hf O O Hf O O Hf O O O Hf O Hf O O O O O Hf O O O Hf O O O O Hf Hf O Hf Hf Hf O O O Hf O O O O O Hf O Li O O O O O O O Ti Ti O O O Ti O Ti Ti Li O Ti", "tags": "011101000101001110010010000011001100010010101110111010100001101011110111112211121121222211222112111112122111222222221111121112121221121222211222111111111111111111111", "positions_angstrom": [[2.293, 9.936, 7.403], [7.917, 0.407, 9.939], [3.726, 6.859, 11.308], [5.093, 6.21, 10.788], [10.026, 10.475, 7.608], [10.483, 6.151, 12.618], [7.614, 9.796, 6.299], [3.198, 8.731, 6.809], [0.568, 2.601, 8.876], [4.322, 1.791, 12.836], [9.346, 1.275, 5.511], [4.262, 0.359, 12.096], [1.461, 1.271, 8.884], [9.196, 4.045, 5.643], [5.838, 3.924, 12.502], [6.484, 6.271, 9.996], [9.406, 8.295, 11.453], [6.15, 9.936, 8.455], [1.002, 10.329, 8.302], [7.295, 3.949, 11.805], [3.392, 6.002, 7.685], [3.493, 7.612, 7.961], [8.455, 4.114, 12.961], [0.441, 7.893, 6.008], [5.853, 1.203, 6.493], [0.282, 7.858, 7.65], [1.754, 5.787, 7.751], [6.083, 5.442, 6.95], [7.114, 7.704, 10.439], [5.355, 0.297, 10.889], [0.398, 6.431, 8.46], [9.341, 2.633, 6.432], [7.384, 5.061, 10.619], [3.736, 3.403, 10.935], [2.081, 8.043, 5.736], [0.166, 2.857, 7.334], [4.703, 9.292, 6.327], [2.914, 4.39, 9.971], [6.062, 10.117, 6.838], [10.09, 9.16, 5.427], [3.389, 4.22, 13.461], [6.029, 2.026, 8.954], [3.579, 4.803, 14.986], [9.2, 10.286, 6.203], [1.123, 9.416, 9.658], [1.49, 3.765, 9.527], [2.181, 9.223, 10.861], [9.614, 5.577, 7.865], [2.765, 0.098, 11.467], [4.316, 3.356, 12.45], [9.74, 2.449, 9.762], [6.267, 6.156, 8.393], [2.695, 6.108, 15.412], [4.55, 5.86, 6.484], [3.478, 8.283, 10.558], [10.116, 6.56, 5.496], [7.469, 5.895, 6.177], [5.995, 3.833, 6.954], [8.076, 2.392, 7.412], [6.324, 0.549, 9.624], [7.727, 6.912, 12.923], [9.087, 5.544, 6.288], [8.773, 1.563, 10.68], [3.85, 4.76, 8.654], [1.379, 8.266, 11.927], [2.624, 5.759, 10.82], [8.394, 4.804, 17.77], [0.156, 7.287, 11.484], [6.465, 2.39, 7.436], [7.572, 2.498, 11.207], [0.286, 6.604, 10.023], [7.846, 8.128, 11.82], [5.323, 4.498, 17.62], [8.818, 10.051, 18.383], [4.655, 0.037, 21.535], [8.147, 1.299, 23.114], [2.906, 9.202, 20.009], [1.278, 4.964, 19.196], [2.702, 2.056, 17.01], [6.393, 2.45, 23.542], [2.808, 0.987, 18.809], [6.293, 8.144, 18.004], [9.894, 3.885, 22.011], [1.741, 0.972, 15.785], [4.655, 5.287, 21.529], [9.9, 0.008, 23.488], [1.144, 0.042, 21.53], [4.649, 6.546, 23.111], [9.905, 6.746, 15.055], [10.542, 0.526, 17.817], [9.903, 7.7, 23.54], [8.151, 8.015, 21.727], [4.652, 8.014, 21.722], [6.317, 9.312, 19.785], [3.18, 3.634, 16.006], [4.648, 1.299, 23.114], [8.324, 1.613, 18.462], [4.623, 5.071, 19.343], [3.039, 6.165, 18.472], [0.666, 9.846, 15.956], [8.057, 4.961, 15.165], [1.145, 1.3, 23.112], [5.991, 6.582, 19.33], [1.144, 2.766, 21.721], [1.147, 6.55, 23.107], [5.175, 5.163, 15.062], [4.573, 1.192, 16.645], [9.581, 3.054, 17.887], [6.404, 0.009, 23.485], [4.647, 2.761, 21.719], [2.897, 5.257, 23.473], [9.9, 9.137, 22.014], [8.143, 5.292, 21.53], [2.896, 3.88, 22.008], [8.145, 2.766, 21.723], [1.139, 5.29, 21.527], [5.678, 1.465, 18.947], [8.285, 7.512, 18.743], [4.394, 8.761, 18.045], [9.214, 6.798, 16.93], [0.327, 6.175, 17.908], [2.898, 7.697, 23.539], [2.965, 4.016, 19.905], [4.542, -0.174, 19.427], [9.85, 4.21, 19.79], [6.398, 5.257, 23.487], [1.639, 8.918, 17.645], [6.398, 7.699, 23.544], [2.983, 7.576, 16.976], [6.403, 9.132, 22.016], [8.155, 0.042, 21.532], [1.323, -0.353, 19.287], [7.833, 5.628, 19.533], [6.396, 3.884, 22.013], [2.082, 8.59, 15.092], [9.895, 2.451, 23.54], [2.898, 0.008, 23.481], [8.149, 6.547, 23.115], [2.896, 2.449, 23.539], [6.961, 10.059, 17.301], [9.987, 9.424, 19.866], [1.15, 8.017, 21.717], [9.894, 5.258, 23.483], [2.901, 9.133, 22.014], [6.906, 2.904, 16.191], [1.189, 6.767, 14.292], [4.598, 7.992, 15.707], [9.488, 8.847, 16.881], [7.437, 9.483, 12.571], [3.734, 7.048, 12.913], [7.884, 1.448, 14.077], [7.006, 6.778, 16.646], [9.652, 2.844, 15.907], [8.75, 0.096, 13.27], [8.226, 3.051, 14.873], [6.498, 4.091, 19.939], [9.972, 9.938, 14.373], [9.615, 0.904, 11.885], [6.215, 1.355, 17.222], [4.456, 9.755, 13.274], [8.952, 5.886, 13.711], [6.45, 4.98, 16.293], [7.194, 2.15, 19.86], [1.109, 3.3, 18.009], [3.749, 8.365, 14.202]]}, "run_times": ["melt and quench of 2 cells with the learned potential PET-MAD, 64 runs (165 atoms): 2,270 to 5,485 s each on 4 vCPUs (AMD EPYC, Intel Xeon).", "r²SCAN relaxation, 128 runs (165 atoms): 124 to 843 s each on 16 vCPUs (AMD EPYC, Intel Xeon).", "HSE06 single point, 4 runs (165 atoms): 485 to 1,230 s each on 16 vCPUs (AMD EPYC, Intel Xeon)."]}